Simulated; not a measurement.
{"formula": "Mg5Pd2", "space_group": "Ibam", "property": "orbital make-up of the electronic states", "method": {"name": "r²SCAN, with Löwdin's projections of the states", "program": "our DFT code", "known_error": "In our tests on 61 crystals, our DFT code and VASP agreed within 0.05 eV on a centre and 1 point on a share nine times in ten, but another choice of orbitals often changes a share by 10 to 60% of itself, and typically moves a centre by 0.1 eV, or by 0.3 for an early metal's d and 0.7 for a metal's p."}, "notes": ["Our DFT code projects the states on free atoms' orbitals, made orthogonal by Löwdin's method, and our own script averages over energy, so counts and shares are approximate.", "A shell's centre is the mean energy of the middle 80% of its filled states, over all its element's atoms, and its marks are the means around their 10% and 90% points. Its count includes its share of the bonds, so a formally empty shell has one too.", "Energies are from the Fermi level, and states are counted down to −12 eV. A shell may have gaps between its marks, so its centre is a mean and needn't be a level. Weight in a distant band can pull a mark far out, and the centre too.", "Densities of states are of both spins, and are converged to about 5%, except beside narrow peaks and in dips. Those at the Fermi level are averaged over about 0.1 eV, so beside a steep edge they take in its tail."], "caution": "Some of these results are doubtful; see the notes after them.", "values": {"filled_shells": {"Pd 4d": {"electrons_per_atom": 9.7, "centre_eV": -3.29, "lower_mark_eV": -4.0, "upper_mark_eV": -2.6}}, "states_at_the_fermi_level_per_eV_per_atom": 0.34, "mean_states_per_eV_per_atom_in_ranges_from_the_fermi_level": {"−1.5 to 0 eV": 0.32, "−0.3 to 0 eV": 0.32, "0 to 0.3 eV": 0.37, "0 to 1.5 eV": 0.34}, "shares_at_the_fermi_level_percent": {"Pd 4d": 9, "the rest": 91}, "states_at_the_fermi_level_per_eV_per_atom_of_its_element": {"Pd 4d": 0.1}}, "structure": {"cell": {"a": 6.8, "b": 13.176, "c": 5.8}, "sites": [["Mg", "4a", 0, 0, 0.25], ["Mg", "8g", 0, 0.2317, 0.25], ["Mg", "8j", 0.1539, 0.4165, 0], ["Pd", "8j", 0.2346, 0.6228, 0]], "relaxed_in": "r²SCAN", "starting_structure": "a calculated one from the Alexandria database"}, "ground_state": {"method": "r²SCAN", "program": "our DFT code", "energy_above_hull_meV_per_atom": 30, "magnetic_order": "none"}, "notes_on_the_results": {"notes": ["Within 1.5 eV of the Fermi level the density of states, per eV and atom and averaged over about 0.1 eV, is highest (0.39) at +0.20 eV. Within 1.5 eV of the Fermi level it is lowest (0.28) at +1.35 eV.", "The rest of the states lies in shells that aren't named, such as most elements' outer s, or in no orbital, as between the atoms. At the Fermi level it is so large that the named shells are a poor description. Most metals' empty p shells aren't projected on, so their neighbours' counts and shares take in part of that weight.", "The remaining notes are on the crystal's structure and ground state.", "The crystal lies 30 meV per atom above another structure of this formula, a measured one (COD 1535344) in space group P6_3/mmc."]}, "run_times": {"this_property": ["Our DFT code, r²SCAN single point with density of states (14 atoms, 7×7×7 k-mesh, 13×13×13 k-mesh for the density of states): 28 s on 16 vCPUs (AMD EPYC)."]}}